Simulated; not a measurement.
{"formula": "CaRhF6", "space_group": "C2/m", "property": "magnetic ground state among collinear orders", "method": {"name": "r²SCAN", "program": "dft", "known_error": "On insulators without a U in our tests, it told rightly whether a magnet has a net moment or is an antiferromagnet in 124 of 135, missed measured ordered moments by 0.4 μB on average, and gave an order to 9 of 22 that really have none. Its competing phases and elements may have used any of our builds. Put on one zero, their energies agreed within 0.13 meV per atom in nine of ten, but about one magnetic run in fifty ended in another state."}, "notes": ["The moments are spins alone, and a site's is that within a sphere whose radius is about 0.4 of its atom's shortest bond. That holds only a third to three quarters of a 4d or 5d ion's spin.", "A label such as F2 counts that element's sites, in the structure's order."], "caution": "Some of these results are doubtful; see the notes after them.", "values": {"magnetic_order": "antiferromagnetic", "kind_of_order_is_decided_in_this_method": true, "net_moment_μB_per_formula_unit": 0.0, "site_moments_μB": {"Rh": [0.58, -0.58], "F2": [0.06, -0.06]}, "list_of_orders": [{"order": "the ground state's order (spins opposed in all of the Rh–Rh pairs at 5.59 Å and half at 5.63 Å)", "energy_meV_per_magnetic_atom": -1.1}, {"order": "spins opposed in none of the Rh–Rh pairs at 5.59 Å and half at 5.63 Å", "energy_meV_per_magnetic_atom": -0.9}, {"order": "spins opposed in all of the Rh–Rh pairs at 5.59 Å and none at 5.63 Å", "energy_meV_per_magnetic_atom": -0.1}, {"order": "parallel spins", "energy_meV_per_magnetic_atom": 0}]}, "structure": {"cell": {"a": 9.733, "b": 5.849, "c": 5.594, "beta": 125.82}, "sites": [["Ca", "2a", 0, 0, 0], ["Rh", "2d", 0, 0.5, 0.5], ["F", "4i", 0.27, 0, 0.3917], ["F", "8j", 0.0613, 0.2708, 0.7856]], "relaxed_in": "r²SCAN", "starting_structure": "a calculated one from the Alexandria database"}, "ground_state": {"method": "r²SCAN", "program": "dft", "energy_above_hull_meV_per_atom": 7}, "notes_on_the_results": {"notes": ["By their coarse meshes of k-points, the list's energies can be several meV off.", "The crystal's relaxation moved far from the starting structure.", "The crystal lies 7 meV per atom above another structure of this formula, one from the Materials Project in space group R-3.", "Spins are opposed in all of the Rh–Rh pairs at 5.59 Å and in half at 5.63 Å. The spins form alternating (1 1 −1) layers, 4.0 Å apart.", "This is the lowest state found from seven collinear starts. The list's distances and energies, per Rh, are from rougher runs with fewer k-points, on the structure relaxed from parallel spins. With the full k-points, and relaxed only where that promised a gain, this state lies 1.1 meV per Rh below parallel spins. Relaxing this order promised next to no gain, so its structure is the one to which the parallel start relaxed. The list leaves out further states, from +0.1 up.", "Without a U, the gap in r²SCAN of a compound with moments on an open d shell can be several times too narrow.", "The ground state leaves out spin–orbit coupling, which is strong on Rh, and can change or remove the moments, and with them the order and any gap."]}}